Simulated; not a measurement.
{"formula": "KYbW2O8", "space_group": "C2/c", "property": "a calculation that gave no result", "of": "the optical frequencies, with the atoms that move in each", "method": {"name": "lattice dynamics at Γ, starting from the crystal as relaxed in r²SCAN+D3", "program": "our DFT code", "in_general": "The harmonic frequencies at the zone centre of the primitive cell are calculated in the ground state's own method and magnetic order, for a metal or an insulator. They leave out the longitudinal shift, anharmonicity and the rest of the zone, so they can't show that a crystal is stable. Against 15 or more crystals' measurements, r²SCAN's and HSE06's highest frequency was typically 2 or 3% off, more if soft. Our DFT code gives the force constants, or VASP the forces on displaced atoms, from which our own scripts take them. The scripts impose the crystal's symmetry and the acoustic sum rule, and find the modes."}, "notes": ["Its times may leave out other runs that it had begun."], "structure": {"cell": {"a": 10.575, "b": 10.23, "c": 7.464, "beta": 130.68}, "sites": [["K", "4e", 0, 0.2008, 0.25], ["Yb", "4e", 0, 0.7725, 0.25], ["W", "8f", 0.1982, 0.4998, 0.7351], ["O", "8f", 0.0228, 0.3905, 0.9684], ["O", "8f", 0.1234, 0.0824, 0.6873], ["O", "8f", 0.1921, 0.4238, 0.4448], ["O", "8f", 0.2225, 0.1592, 0.1238]], "relaxed_in": "r²SCAN+D3", "starting_structure": "a calculated one from the Materials Project"}, "notes_on_the_results": {"notes": ["The electrons, or their response, did not reach self-consistency."]}, "run_times": {"this_calculation": ["Our DFT code, r²SCAN+D3 finite-difference Γ-point phonons with their ground state, with its SCF unconverged, 2 runs (48 atoms, 48 k-points, spin-polarised): 13 to 14 min each on 16 vCPUs (AMD EPYC)."]}}